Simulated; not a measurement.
{"step": "Ru(acac)2(CO)* → Ru(acac)(CO)* + acac*", "abbreviations": {"acac": "acetylacetonate, C5H7O2"}, "face": "RuAl(100)", "about": "Part of a network of reactions for the thermal atomic layer deposition of RuAl on itself. The slab was cut from the crystal at rev-vdW-DF2's lattice (a = 2.993 Å), and is 8.8 Å thick, with its lowest 57% of atoms held and Al outermost. In rev-vdW-DF2 it had the lowest surface energy of 8 endings of 5 low-index faces that aren't polar, each in its smallest cell, at chemical potentials midway between those of the film's equilibria with its two neighbouring solids. In rev-vdW-DF2's tests of this slab with Cl, CO and an adatom, a finer k-mesh than the energies' moved an energy of adsorption by up to 0.02 eV (0.9%), a wider cell (where the site was the same) by 0.02 eV (0.9%), and more held layers by 0.02 eV (1.2%), where the percentages are of those energies' mean size.", "method": "Plane-wave PAW DFT in our DFT code. rev-vdW-DF2 made the structures and vibrations, from starts that learned potentials proposed, and r²SCAN+rVV10, optB88-vdW and RPBE are single points on those structures. optB88-vdW is close kin to rev-vdW-DF2, so their agreement shows little, and RPBE has no dispersion, so it binds large fragments too weakly. A star marks what is adsorbed. Each fragment is alone in its cell on a clean face, where a film that grows is crowded and rough. Energies are electronic, with no zero-point energy unless they say so. The slab is Al72Ru54, with its lowest 72 atoms held, in a cell of 1.61 nm² by 27.5 Å, with a dipole correction. Its k-mesh is 2×2 shifted for structures and 3×3 for energies, which are extrapolated from a Gaussian smearing of 0.2 eV. Each energy had a search for lower electronic states. rev-vdW-DF2's also tested for a magnet, and the other methods have spin only where it found one. Wavenumbers are with the slab held still, so by the reduced mass the stretch of a bond to one of its atoms is too low, by up to about half where that atom is much the lighter. Reactants and products are each at their lowest found, and apart, from runs that aren't among those timed here. Atoms count as bonded within 1.22 times the sum of their covalent radii plus 0.1 Å, and hollows of different stacking aren't told apart.", "search": "The learned potential PET-MAD began 32 scans, and refined the lowest, which it also tried at 24 other places. Another learned potential climbed from 32 copies of the lowest tops. DFT tried 1 of the lowest paths, and a lower one may exist. Moves between sites and conformers are taken to be faster than the step. One calculator jumped between all these structures, which is the likely cause of any warning on its trajectory's energy.", "known_errors": ["Against 15 barriers of small molecules on Ru, Rh, Ir and NiAl, derived from measurements (three are those of functionals that match molecular beams, one of them RPBE), the mean absolute error was 0.41 eV (46% of the mean size) in rev-vdW-DF2, 0.50 (55%) in r²SCAN+rVV10, 0.35 (39%) in optB88-vdW and 0.16 (18%) in RPBE. On average rev-vdW-DF2 put the 7 from the gas 0.56 eV (77%) too low, the 5 splittings on the surface 0.29 eV (31%) too low and the 3 recombinations 0.28 eV (22%) too high. In rev-vdW-DF2, 29 differences between them of over 0.2 eV (0.87 on average) were 58% off, and 86% had the right sign. So rev-vdW-DF2 missed our pass mark (0.2 eV and 25%, with differences under 50% off and 85% right in sign). RPBE met it. Trends between faces are barely tested. No measured case had a halogen, a precursor or a large ligand, or was on Mo or a silicide.", "In all 26 whole reactions that were checked against tabulated enthalpies (of metal halides, carbonyls and RuO₄), all four methods put the way from the gaseous precursor to the film too far uphill, by a mean 1.6 to 1.9 eV a molecule (47% to 57% of the mean size). Their spread doesn't show this error, and how it's shared among the steps is unknown.", "A random 162 steps were searched again on PET-MAD alone, about three times as hard and from another seed. In rev-vdW-DF2 its top was over 0.1 eV lower (about 14% of a typical barrier) in 24, and that much higher in 11. Only 10 of the lower ones were converged saddles that lead to the products, and those were at most 0.5 eV lower.", "As a test of the program alone, VASP made r²SCAN+rVV10 single points on the same structures for 1099 steps of smaller fragments without spin. Its barriers differed from our DFT code's by a mean 0.004 eV (0.6% of their mean size), and by at most 0.03."], "outcome": "In DFT a rough band between a minimum of the reactants and one of the products showed no saddle above both, so the top is the highest minimum on it.", "top_above_the_reactants_eV": {"rev-vdW-DF2": 0.35, "r²SCAN+rVV10": 0.47, "optB88-vdW": 0.4, "RPBE": 0.71, "range": "0.36 eV, 75% of their mean size (0.12 eV without RPBE)"}, "reaction_energy_eV": {"rev-vdW-DF2": -0.2, "r²SCAN+rVV10": 0.04, "optB88-vdW": -0.17, "RPBE": -0.14, "range": "0.24 eV, 175% of their mean size (0.24 eV without RPBE)", "signs": "differ"}, "rates": {"about": "By transition-state theory, at kT/h over the highest in free energy of the top and the two sides, with no tunnelling, diffusion or count of equivalent paths. Where two fragments meet, a constant is per site, and is to be multiplied by both coverages. The adsorbate's atoms vibrate harmonically on a rigid slab, with imaginary modes and those under 50 cm⁻¹ raised to that, which understates the entropy of what is loosely bound.", "°C": [200, 300, 400], "forward": {"rev-vdW-DF2_zero_point_change_to_the_top_eV": -0.03, "rev-vdW-DF2_prefactor_over_the_top_at_300_°C_per_s": "2.9e+12", "log10_rate_constant_per_s": {"rev-vdW-DF2": [8.9, 9.6, 10.1], "r²SCAN+rVV10": [7.7, 8.6, 9.3], "optB88-vdW": [8.4, 9.2, 9.7], "RPBE": [5.1, 6.5, 7.4], "range": [3.8, 3.1, 2.7], "range_without_RPBE": [1.2, 1.0, 0.8]}}, "backward": {"rev-vdW-DF2_zero_point_change_to_the_top_eV": 0.02, "rev-vdW-DF2_prefactor_over_the_top_at_300_°C_per_s": "7.7e+12", "log10_rate_constant_per_s": {"rev-vdW-DF2": [6.6, 7.8, 8.6], "r²SCAN+rVV10": [8.0, 8.9, 9.6], "optB88-vdW": [6.5, 7.7, 8.5], "RPBE": [3.5, 5.2, 6.4], "range": [4.5, 3.7, 3.2], "range_without_RPBE": [1.5, 1.2, 1.1]}}}, "in_rev-vdW-DF2": {"apart": {"Ru(acac)2(CO)*": "Ru to 1 Al; O to 1 Al (×5); C to 1 Al", "Ru(acac)(CO)*": "Ru to 2 Al; O to 1 Al (×3)", "acac*": "O to 1 Al (×2); C to 1 Al (×2)"}, "along_the_path": {"before": {"eV_against_the_top_on_the_structures_mesh": 0.0, "parting_Ru1–C24_Å": 2.53, "bonded": "Ru to 2 Al; O to 1 Al (×5)"}, "top": {"eV_against_the_top_on_the_structures_mesh": 0.0, "parting_Ru1–C24_Å": 2.53, "bonded": "Ru to 2 Al; O to 1 Al (×5)"}, "after": {"eV_against_the_top_on_the_structures_mesh": -0.59, "parting_Ru1–C24_Å": 4.52, "bonded": "Ru to 2 Al; O to 1 Al (×5)"}}, "at_the_top": {"bonds_to_the_slab_Å": {"Ru1–Al(s)": [2.38, 2.44], "O7–Al(s)": [1.77], "O15–Al(s)": [1.81], "O21–Al(s)": [1.82], "O29–Al(s)": [1.78], "O31–Al(s)": [1.96]}, "own_bonds_Å": {"Ru1–C6": 2.24, "C2–C6": 1.52, "C6–O7": 1.36, "Ru1–C8": 2.28, "C6–C8": 1.46, "C8–C10": 1.41, "C10–C11": 1.5, "C10–O15": 1.31, "C16–C20": 1.51, "C20–O21": 1.32, "C20–C22": 1.39, "Ru1–C24": 2.53, "C22–C24": 1.51, "C24–C25": 1.54, "C24–O29": 1.37, "Ru1–C30": 1.79, "C30–O31": 1.24}, "bader_charge_e": -4.49, "bader_charges_e": {"Ru1": -0.43, "C2": 0.04, "C6": 0.51, "O7": -1.35, "C8": -0.13, "C10": 0.69, "C11": 0.02, "O15": -1.37, "C16": 0.01, "C20": 0.58, "O21": -1.34, "C22": -0.18, "C24": 0.47, "C25": 0.04, "O29": -1.33, "C30": 0.54, "O31": -1.33}, "work_function_eV": {"clean": 3.39, "with_it": 3.75}, "largest_move_of_a_slab_atom_Å": 0.2, "wavenumbers_cm-1": "38 67 73 90 102 104 115 131 144 152 158 166 190 191 205 213 217 220 234 263 265 281 286 293 316 324 332 382 394 408 430 440 452 469 489 545 558 568 587 593 626 633 819 828 848 871 884 905 945 978 985 987 995 998 1004 1015 1055 1119 1134 1199 1203 1237 1330 1335 1339 1342 1345 1377 1400 1411 1412 1415 1419 1421 1426 1432 1470 1484 1527 2889 2892 2912 2924 2958 2972 2975 3006 3023 3028 3036 3051 3070 3092", "structure_Å": "Ru1 0.00 0.00 1.79; C2 0.64 -2.56 3.56; H3 0.23 -3.38 4.18; H4 1.42 -2.99 2.92; H5 1.10 -1.80 4.21; C6 -0.48 -1.98 2.71; O7 -1.07 -2.95 1.94; C8 -1.33 -0.99 3.35; H9 -0.99 -0.63 4.33; C10 -2.66 -0.66 3.04; C11 -3.48 0.11 4.04; H12 -4.17 -0.59 4.53; H13 -4.11 0.86 3.52; H14 -2.88 0.60 4.81; O15 -3.35 -1.06 2.00; C16 -3.46 4.70 3.12; H17 -4.01 5.41 2.48; H18 -4.11 3.87 3.41; H19 -3.18 5.26 4.03; C20 -2.19 4.25 2.44; O21 -1.45 5.23 1.94; C22 -1.81 2.92 2.47; H23 -2.52 2.26 2.98; C24 -0.40 2.39 2.50; C25 -0.05 2.19 3.98; H26 0.95 1.77 4.10; H27 -0.07 3.19 4.46; H28 -0.78 1.55 4.51; O29 0.56 3.17 1.91; C30 1.73 0.31 2.17; O31 2.87 0.76 2.05; Al(s) -1.20 1.20 0.04; Al(s) 1.11 -1.17 0.04; Al(s) -1.07 -3.15 0.18; Al(s) -3.17 -1.05 0.20; Al(s) -1.09 5.33 0.16; Al(s) 0.95 3.17 0.17; Al(s) 3.14 1.04 0.13"}}, "notes": ["Whatever has over nine atoms other than H is in a wider cell than the rest. Each energy is taken against its own cell's clean slab."], "run_times": ["a search for a fragment's poses with the learned potential PET-MAD (157 atoms): 2,331 s on 16 vCPUs (AMD EPYC).", "a search for a step's saddles with the learned potential PET-MAD (157 atoms): 2,348 s on 16 vCPUs (AMD EPYC).", "rev-vdW-DF2 search for a saddle and its ends in our DFT code, with the learned potential PET-MAD choosing the steps (157 atoms): 4,199 s on 16 vCPUs (AMD EPYC).", "rev-vdW-DF2 relaxation of a slab in our DFT code (126 atoms): 84 s on 16 vCPUs (AMD EPYC).", "rev-vdW-DF2 single point on a slab in our DFT code, with a search for lower electronic states, 3 runs (126 to 157 atoms): 52 to 442 s each on 16 vCPUs (AMD EPYC).", "r²SCAN+rVV10 single point on a slab in our DFT code, with a search for lower electronic states, 2 runs (126 to 157 atoms): 308 to 325 s each on 16 vCPUs (AMD EPYC).", "optB88-vdW single point on a slab in our DFT code, with a search for lower electronic states, 2 runs (126 to 157 atoms): 83 to 91 s each on 16 vCPUs (AMD EPYC).", "RPBE single point on a slab in our DFT code, with a search for lower electronic states, 2 runs (126 to 157 atoms): 63 to 87 s each on 16 vCPUs (AMD EPYC).", "searches for saddles and their ends with a learned potential, and not DFT (157 atoms): 26 s on one shared H100.", "rev-vdW-DF2 force constants of an adsorbate by finite differences in our DFT code, 6 runs (157 atoms): 673 to 1,483 s each on 16 vCPUs (AMD EPYC)."]}